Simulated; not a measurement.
{"formula": "SrV4S7", "space_group": "P2_1/c", "property": "orbital make-up of the electronic states", "method": {"name": "r²SCAN, with Löwdin's projections of the states", "program": "our DFT code", "known_error": "In our tests on 61 crystals, our DFT code and VASP agreed within 0.05 eV on a centre and 1 point on a share nine times in ten, but another choice of orbitals often changes a share by 10 to 60% of itself, and typically moves a centre by 0.1 eV, or by 0.3 for an early metal's d and 0.7 for a metal's p."}, "notes": ["Our DFT code projects the states on free atoms' orbitals, made orthogonal by Löwdin's method, and our own script averages over energy, so counts and shares are approximate.", "A shell's centre is the mean energy of the middle 80% of its filled states, over all its element's atoms, and its marks are the means around their 10% and 90% points. Its count includes its share of the bonds, so a formally empty shell has one too.", "Energies are from the Fermi level, and states are counted down to −17 eV. A shell may have gaps between its marks, so its centre is a mean and needn't be a level. Weight in a distant band can pull a mark far out, and the centre too.", "Densities of states are of both spins, and are converged to about 5%, except beside narrow peaks and in dips. Those at the Fermi level are averaged over about 0.1 eV, so beside a steep edge they take in its tail.", "The rest of the states lies in shells that aren't named, such as most elements' outer s, or in no orbital, as between the atoms. Most metals' empty p shells aren't projected on, so their neighbours' counts and shares take in part of that weight.", "The empty d shell of Sr is projected on for the shares, and not for the counts.", "The d shell of Sr is wide enough to take in part of the neighbours' states, so its weight at the Fermi level can be too high.", "The remaining notes are on the crystal's structure and ground state.", "Without a U, r²SCAN can turn an insulating sulfide or selenide with moments into a metal, as r²SCAN did GaV₄S₈ in our tests, though most such metals had no gap in HSE06 either.", "r²SCAN can give a metal moments that are too large, or that the real one lacks, and can choose the wrong order.", "r²SCAN's large moments on V made several metals' volumes over 5% too large in our tests."], "caution": "The crystal's structure or ground state is in some doubt; see the notes after the results.", "structure": {"cell": {"a": 6.765, "b": 22.652, "c": 5.943, "beta": 90.35}, "sites": [["Sr", "4e", 0.1256, 0.17, 0.4401], ["V", "4e", 0.1341, 0.5001, 0.293], ["V", "4e", 0.3644, 0.7471, 0.3887], ["V", "4e", 0.3644, 0.626, 0.7719], ["V", "4e", 0.3815, 0.0039, 0.2309], ["S", "4e", 0.1236, 0.066, 0.0867], ["S", "4e", 0.1242, 0.7014, 0.6455], ["S", "4e", 0.1247, 0.5541, 0.9193], ["S", "4e", 0.3617, 0.6702, 0.1294], ["S", "4e", 0.3737, 0.566, 0.4353], ["S", "4e", 0.3752, 0.0598, 0.5875], ["S", "4e", 0.3972, 0.2021, 0.8501]], "relaxed_in": "r²SCAN", "starting_structure": "a calculated one from the Open Quantum Materials Database"}, "values": {"filled_shells": {"V 3d": {"electrons_per_atom": 3.7, "centre_eV": -2.21, "lower_mark_eV": -6.0, "upper_mark_eV": -0.3}, "S 3p": {"electrons_per_atom": 4.8, "centre_eV": -3.56, "lower_mark_eV": -5.4, "upper_mark_eV": -1.6}}, "states_at_the_fermi_level_per_eV_per_atom": 0.26, "mean_states_per_eV_per_atom_in_ranges_from_the_fermi_level": {"−1.5 to 0 eV": 0.52, "−0.3 to 0 eV": 0.48, "0 to 0.3 eV": 0.28, "0 to 1.5 eV": 0.36}, "shares_at_the_fermi_level_percent": {"V 3d": 72, "S 3p": 24, "Sr 4d": 1, "the rest": 3}, "states_at_the_fermi_level_per_eV_per_atom_of_its_element": {"Sr 4d": 0.032, "V 3d": 0.56, "S 3p": 0.11}}, "ground_state": {"method": "r²SCAN", "program": "our DFT code", "energy_above_hull_meV_per_atom": 37, "magnetic_order": "antiferromagnetic"}, "notes_on_the_results": {"notes": ["Within 1.5 eV of the Fermi level the density of states, per eV and atom and averaged over about 0.1 eV, is highest (0.80) at −0.75 eV. It stays above half of that from −1.03 to −0.12 eV. Within 1.5 eV of the Fermi level it is lowest (0.14) at +0.40 eV.", "The remaining notes are on the crystal's structure and ground state.", "Against the structure on which the magnetic orders were first compared, the lowest one's relaxation strains the crystal by up to 1.5% and shifts atoms by up to 0.11 Å."]}, "run_times": {"this_property": ["Our DFT code, r²SCAN single point with density of states, 2 runs (96 atoms, 54 k-points, 165-point k-mesh for the density of states, spin-polarised): 18 to 51 min each on 32 vCPUs.", "Of these, the runs added for the analysis of the shells (methods run: r²SCAN) used 9.7 vCPU-hours.", "Of these, the runs added for the analysis of the Fermi level (methods run: r²SCAN) used 27 vCPU-hours.", "A calculation may also rest on runs that weren't added for it."]}}